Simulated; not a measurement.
{"series": "the reactions of one O vacancy (at O157, a vacancy of O) in a stack of Al₂O₃ on GaN(0001), by the reagent", "what_changes": "the reagent", "about": "These values are gathered from the members' own records, and the series may have further members that aren't given here. A pair of members is compared in the methods that have both. The methods disagree on it if two put it in opposite orders, each by more than any stated margin, and it's otherwise too close to tell if one is within that margin. Signs are counted likewise. A percentage is null where the mean size is within the margin. Agreement between methods doesn't show that they're right.", "quantities": [{"quantity": "the barrier from the start, in eV", "methods_and_checks": [{"for": ["H that leaves", "a proton that strips its H"], "about": "Plane-wave PAW DFT, with waves that fade out about a cutoff of 510 eV and end at 561, the one k-point (¼, ¼, ¼) and 0.01 eV of Gaussian smearing. A learned potential proposed each route, and r²SCAN and HSE06 each relaxed its ends and its elastic band, unless a member's note says otherwise. The other hybrids are single points on HSE06's path, and the other functionals on r²SCAN's. Each member has its own lowest route, so the partner atoms can differ, as well as what the series changes. A route has a start and an end. Each is this route's own local minimum, with the reactants or the products side by side, and their lowest form can lie well under it. Against 10 measured activation energies of H₂'s reaction with dangling bonds and of the H's loss, with zero-point terms, HSE06 was 0.35 eV off on average (16% of their size). That missed our marks, but beat predicting no change between like cases. The others' mean misses were: HISS 0.36 eV (17%), r²SCAN 0.39 eV (18%). At the Si and Ge of a channel, its barriers counted from H₂ in the gas were on average 0.33 eV too low (21%), and its energies to free an H atom 0.48 eV too high (18%). Some of the measured barriers count from H₂ dissolved in the oxide, which could move that first error by 0.1 eV (6%) either way. Those are all in Si, SiGe, SiC or SiO₂, and no other material's, passivant's or step's energy was checked. On Al₂O₃ on GaN(0001): The disorder of so small a cell leaves a built-in field of about 0.9 V/nm in the film, in HSE06, which shifts its levels with depth. The Al₂O₃ has partly ordered, following the crystal, with its O in five planes, so it is no true glass, though its band edges are taken as the glass's."}, {"for": ["H₂"], "about": "Plane-wave PAW DFT, with waves that fade out about a cutoff of 510 eV and end at 561, the one k-point (¼, ¼, ¼) and 0.01 eV of Gaussian smearing. A learned potential proposed each route, and r²SCAN and HSE06 each relaxed its ends and its elastic band, unless a member's note says otherwise. The other hybrids are single points on HSE06's path, and the other functionals on r²SCAN's. Each member has its own lowest route, so the partner atoms can differ, as well as what the series changes. A route has a start and an end. Each is this route's own local minimum, with the reactants or the products side by side, and their lowest form can lie well under it. A site alone was relaxed once from the clean stack's structure, with no search for lower forms. Against 10 measured activation energies of H₂'s reaction with dangling bonds and of the H's loss, with zero-point terms, HSE06 was 0.35 eV off on average (16% of their size). That missed our marks, but beat predicting no change between like cases. The others' mean misses were: HISS 0.36 eV (17%), r²SCAN 0.39 eV (18%). At the Si and Ge of a channel, its barriers counted from H₂ in the gas were on average 0.33 eV too low (21%), and its energies to free an H atom 0.48 eV too high (18%). Some of the measured barriers count from H₂ dissolved in the oxide, which could move that first error by 0.1 eV (6%) either way. Those are all in Si, SiGe, SiC or SiO₂, and no other material's, passivant's or step's energy was checked. On Al₂O₃ on GaN(0001): The disorder of so small a cell leaves a built-in field of about 0.9 V/nm in the film, in HSE06, which shifts its levels with depth. The Al₂O₃ has partly ordered, following the crystal, with its O in five planes, so it is no true glass, though its band edges are taken as the glass's."}], "members": [{"member": "H that leaves", "note": "The step is H in the O vacancy → the vacancy + H on a nearby anion, in a cell of charge +1. In r²SCAN another route's end, with the products placed otherwise, lies 0.67 eV under this one's, so the barrier from there is that much higher.", "HSE06": 2.41, "HISS": 2.6, "r²SCAN": 2.48}, {"member": "H₂", "note": "The step is the O vacancy + H₂ → 2 H on its cations. The two paths differ in whether O212–Al228 changes, so some of the functionals' spread may come from that.", "HSE06": 1.25, "HISS": 1.34, "r²SCAN": 1.25, "r²SCAN+rVV10": 1.25, "RPBE": 1.3}, {"member": "a proton that strips its H", "note": "The step is H in the O vacancy + H on a nearby anion → the vacancy + H₂, in a cell of charge +2.", "HSE06": 1.69, "HISS": 1.85, "r²SCAN": 1.56}], "agreement": {"margin": 0.05, "all methods": {"on_each_member's_sign": {"agree": 3, "disagree": 0}, "on_each_pair's_order": {"agree": 3, "disagree": 0}}, "HISS against HSE06": {"on_each_member's_sign": {"agree": 3, "disagree": 0}, "on_each_pair's_order": {"agree": 3, "disagree": 0}, "mean_difference": 0.147, "mean_absolute_difference_as_percent_of_the_mean_size": 8.2, "mean_absolute_difference_in_changes_between_members_as_percent_of_their_mean_size": 8.6}, "r²SCAN against HSE06": {"on_each_member's_sign": {"agree": 3, "disagree": 0}, "on_each_pair's_order": {"agree": 3, "disagree": 0}, "mean_difference": -0.02, "mean_absolute_difference_as_percent_of_the_mean_size": 3.7, "mean_absolute_difference_in_changes_between_members_as_percent_of_their_mean_size": 17.2}}}, {"quantity": "the reverse barrier, in eV", "methods_and_checks": [{"for": ["H that leaves", "a proton that strips its H"], "about": "Plane-wave PAW DFT, with waves that fade out about a cutoff of 510 eV and end at 561, the one k-point (¼, ¼, ¼) and 0.01 eV of Gaussian smearing. A learned potential proposed each route, and r²SCAN and HSE06 each relaxed its ends and its elastic band, unless a member's note says otherwise. The other hybrids are single points on HSE06's path, and the other functionals on r²SCAN's. Each member has its own lowest route, so the partner atoms can differ, as well as what the series changes. A route has a start and an end. Each is this route's own local minimum, with the reactants or the products side by side, and their lowest form can lie well under it. Against 10 measured activation energies of H₂'s reaction with dangling bonds and of the H's loss, with zero-point terms, HSE06 was 0.35 eV off on average (16% of their size). That missed our marks, but beat predicting no change between like cases. The others' mean misses were: HISS 0.36 eV (17%), r²SCAN 0.39 eV (18%). At the Si and Ge of a channel, its barriers counted from H₂ in the gas were on average 0.33 eV too low (21%), and its energies to free an H atom 0.48 eV too high (18%). Some of the measured barriers count from H₂ dissolved in the oxide, which could move that first error by 0.1 eV (6%) either way. Those are all in Si, SiGe, SiC or SiO₂, and no other material's, passivant's or step's energy was checked. On Al₂O₃ on GaN(0001): The disorder of so small a cell leaves a built-in field of about 0.9 V/nm in the film, in HSE06, which shifts its levels with depth. The Al₂O₃ has partly ordered, following the crystal, with its O in five planes, so it is no true glass, though its band edges are taken as the glass's."}, {"for": ["H₂"], "about": "Plane-wave PAW DFT, with waves that fade out about a cutoff of 510 eV and end at 561, the one k-point (¼, ¼, ¼) and 0.01 eV of Gaussian smearing. A learned potential proposed each route, and r²SCAN and HSE06 each relaxed its ends and its elastic band, unless a member's note says otherwise. The other hybrids are single points on HSE06's path, and the other functionals on r²SCAN's. Each member has its own lowest route, so the partner atoms can differ, as well as what the series changes. A route has a start and an end. Each is this route's own local minimum, with the reactants or the products side by side, and their lowest form can lie well under it. A site alone was relaxed once from the clean stack's structure, with no search for lower forms. Against 10 measured activation energies of H₂'s reaction with dangling bonds and of the H's loss, with zero-point terms, HSE06 was 0.35 eV off on average (16% of their size). That missed our marks, but beat predicting no change between like cases. The others' mean misses were: HISS 0.36 eV (17%), r²SCAN 0.39 eV (18%). At the Si and Ge of a channel, its barriers counted from H₂ in the gas were on average 0.33 eV too low (21%), and its energies to free an H atom 0.48 eV too high (18%). Some of the measured barriers count from H₂ dissolved in the oxide, which could move that first error by 0.1 eV (6%) either way. Those are all in Si, SiGe, SiC or SiO₂, and no other material's, passivant's or step's energy was checked. On Al₂O₃ on GaN(0001): The disorder of so small a cell leaves a built-in field of about 0.9 V/nm in the film, in HSE06, which shifts its levels with depth. The Al₂O₃ has partly ordered, following the crystal, with its O in five planes, so it is no true glass, though its band edges are taken as the glass's."}], "members": [{"member": "H that leaves", "note": "The step is H in the O vacancy → the vacancy + H on a nearby anion, in a cell of charge +1. In r²SCAN another route's end, with the products placed otherwise, lies 0.67 eV under this one's, so the barrier from there is that much higher.", "HSE06": 0.74, "HISS": 0.81, "r²SCAN": 0.63}, {"member": "H₂", "note": "The step is the O vacancy + H₂ → 2 H on its cations. The two paths differ in whether O212–Al228 changes, so some of the functionals' spread may come from that.", "HSE06": 2.16, "HISS": 2.37, "r²SCAN": 2.16, "r²SCAN+rVV10": 2.14, "RPBE": 1.98}, {"member": "a proton that strips its H", "note": "The step is H in the O vacancy + H on a nearby anion → the vacancy + H₂, in a cell of charge +2.", "HSE06": 0.52, "HISS": 0.6, "r²SCAN": 0.46}], "agreement": {"margin": 0.05, "all methods": {"on_each_member's_sign": {"agree": 3, "disagree": 0}, "on_each_pair's_order": {"agree": 3, "disagree": 0}}, "HISS against HSE06": {"on_each_member's_sign": {"agree": 3, "disagree": 0}, "on_each_pair's_order": {"agree": 3, "disagree": 0}, "mean_difference": 0.12, "mean_absolute_difference_as_percent_of_the_mean_size": 10.5, "mean_absolute_difference_in_changes_between_members_as_percent_of_their_mean_size": 8.5}, "r²SCAN against HSE06": {"on_each_member's_sign": {"agree": 3, "disagree": 0}, "on_each_pair's_order": {"agree": 3, "disagree": 0}, "mean_difference": -0.0567, "mean_absolute_difference_as_percent_of_the_mean_size": 5.0, "mean_absolute_difference_in_changes_between_members_as_percent_of_their_mean_size": 6.7}}}, {"quantity": "the reaction energy, in eV", "methods_and_checks": [{"for": ["H that leaves", "a proton that strips its H"], "about": "Plane-wave PAW DFT, with waves that fade out about a cutoff of 510 eV and end at 561, the one k-point (¼, ¼, ¼) and 0.01 eV of Gaussian smearing. A learned potential proposed each route, and r²SCAN and HSE06 each relaxed its ends and its elastic band, unless a member's note says otherwise. The other hybrids are single points on HSE06's path, and the other functionals on r²SCAN's. Each member has its own lowest route, so the partner atoms can differ, as well as what the series changes. A route has a start and an end. Each is this route's own local minimum, with the reactants or the products side by side, and their lowest form can lie well under it. Against 10 measured activation energies of H₂'s reaction with dangling bonds and of the H's loss, with zero-point terms, HSE06 was 0.35 eV off on average (16% of their size). That missed our marks, but beat predicting no change between like cases. The others' mean misses were: HISS 0.36 eV (17%), r²SCAN 0.39 eV (18%). At the Si and Ge of a channel, its barriers counted from H₂ in the gas were on average 0.33 eV too low (21%), and its energies to free an H atom 0.48 eV too high (18%). Some of the measured barriers count from H₂ dissolved in the oxide, which could move that first error by 0.1 eV (6%) either way. Those are all in Si, SiGe, SiC or SiO₂, and no other material's, passivant's or step's energy was checked. On Al₂O₃ on GaN(0001): The disorder of so small a cell leaves a built-in field of about 0.9 V/nm in the film, in HSE06, which shifts its levels with depth. The Al₂O₃ has partly ordered, following the crystal, with its O in five planes, so it is no true glass, though its band edges are taken as the glass's."}, {"for": ["H₂"], "about": "Plane-wave PAW DFT, with waves that fade out about a cutoff of 510 eV and end at 561, the one k-point (¼, ¼, ¼) and 0.01 eV of Gaussian smearing. A learned potential proposed each route, and r²SCAN and HSE06 each relaxed its ends and its elastic band, unless a member's note says otherwise. The other hybrids are single points on HSE06's path, and the other functionals on r²SCAN's. Each member has its own lowest route, so the partner atoms can differ, as well as what the series changes. A route has a start and an end. Each is this route's own local minimum, with the reactants or the products side by side, and their lowest form can lie well under it. A site alone was relaxed once from the clean stack's structure, with no search for lower forms. Against 10 measured activation energies of H₂'s reaction with dangling bonds and of the H's loss, with zero-point terms, HSE06 was 0.35 eV off on average (16% of their size). That missed our marks, but beat predicting no change between like cases. The others' mean misses were: HISS 0.36 eV (17%), r²SCAN 0.39 eV (18%). At the Si and Ge of a channel, its barriers counted from H₂ in the gas were on average 0.33 eV too low (21%), and its energies to free an H atom 0.48 eV too high (18%). Some of the measured barriers count from H₂ dissolved in the oxide, which could move that first error by 0.1 eV (6%) either way. Those are all in Si, SiGe, SiC or SiO₂, and no other material's, passivant's or step's energy was checked. On Al₂O₃ on GaN(0001): The disorder of so small a cell leaves a built-in field of about 0.9 V/nm in the film, in HSE06, which shifts its levels with depth. The Al₂O₃ has partly ordered, following the crystal, with its O in five planes, so it is no true glass, though its band edges are taken as the glass's."}], "members": [{"member": "H that leaves", "note": "The step is H in the O vacancy → the vacancy + H on a nearby anion, in a cell of charge +1. In r²SCAN another route's end, with the products placed otherwise, lies 0.67 eV under this one's, so the barrier from there is that much higher.", "HSE06": 1.67, "HISS": 1.78, "r²SCAN": 1.85}, {"member": "H₂", "note": "The step is the O vacancy + H₂ → 2 H on its cations. The two paths differ in whether O212–Al228 changes, so some of the functionals' spread may come from that.", "HSE06": -0.9, "HISS": -1.03, "r²SCAN": -0.91, "r²SCAN+rVV10": -0.89, "RPBE": -0.68}, {"member": "a proton that strips its H", "note": "The step is H in the O vacancy + H on a nearby anion → the vacancy + H₂, in a cell of charge +2.", "HSE06": 1.17, "HISS": 1.25, "r²SCAN": 1.1}], "agreement": {"margin": 0.05, "all methods": {"on_each_member's_sign": {"agree": 3, "disagree": 0}, "on_each_pair's_order": {"agree": 3, "disagree": 0}}, "HISS against HSE06": {"on_each_member's_sign": {"agree": 3, "disagree": 0}, "on_each_pair's_order": {"agree": 3, "disagree": 0}, "mean_difference": 0.02, "mean_absolute_difference_as_percent_of_the_mean_size": 8.6, "mean_absolute_difference_in_changes_between_members_as_percent_of_their_mean_size": 9.3}, "r²SCAN against HSE06": {"on_each_member's_sign": {"agree": 3, "disagree": 0}, "on_each_pair's_order": {"agree": 3, "disagree": 0}, "mean_difference": 0.0333, "mean_absolute_difference_as_percent_of_the_mean_size": 7.0, "mean_absolute_difference_in_changes_between_members_as_percent_of_their_mean_size": 9.7}}}]}